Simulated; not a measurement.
{"series": "Permittivity and gap: perovskite SrTiO₃, as a (hkl) film at −3% biaxial strain", "what_changes": "the film's plane", "about": "These values are gathered from the members' own records, and the series may have further members that aren't given here. A pair of members is compared in the methods that have both. The methods disagree on it if two put it in opposite orders, each by more than any stated margin, and it's otherwise too close to tell if one is within that margin. Signs are counted likewise. A percentage is null where the mean size is within the margin. Agreement between methods doesn't show that they're right.", "quantities": [{"quantity": "1000 over the static permittivity normal to the film", "methods_and_checks": ["DFT in VASP at 0 K, in small ordered cells, from structures that the learned potential PET-MAD proposed. Each functional has its own relaxations. A ferroelectric cell's permittivity is that of one frozen domain. So a dopant or strain that makes it more polar can lower it here, and yet raise it at room temperature, by bringing the Curie point nearer. No such permittivity has a check against measurements. Of the checks against measurements that bear on such cells, r²SCAN+rVV10 passed 2 and missed 3, as the members' records say. Undoped SrTiO₃ is slightly ferroelectric here in r²SCAN+rVV10 and PBEsol, but not in the LDA, so a change that undoes this can raise its permittivity. The real crystal isn't polar even when cold, because of its ions' quantum motion, which is left out here."], "members": [{"member": "(001)", "note": "By formal charges, its ions' shifts give a polarisation in µC/cm² of 20.6 in r²SCAN+rVV10, 21 in PBEsol and 17 in the LDA. Its own record lists a doubt.", "r²SCAN+rVV10": 27.1, "PBEsol": 27.2, "LDA": 20.9}, {"member": "(110)", "note": "By formal charges, its ions' shifts give a polarisation in µC/cm² of 5 in r²SCAN+rVV10, 8.1 in PBEsol and 0 in the LDA. Its own record lists a doubt.", "r²SCAN+rVV10": 1.7, "PBEsol": 4.0, "LDA": 1.8}, {"member": "(111)", "note": "Its own record lists a doubt.", "r²SCAN+rVV10": 3.3, "PBEsol": 2.2, "LDA": 5.4}], "agreement": {"margin": 0.4, "all methods": {"on_each_member's_sign": {"agree": 3, "disagree": 0}, "on_each_pair's_order": {"agree": 2, "disagree": 1}}, "PBEsol against r²SCAN+rVV10": {"on_each_member's_sign": {"agree": 3, "disagree": 0}, "on_each_pair's_order": {"agree": 2, "disagree": 1}, "mean_difference": 0.433, "mean_absolute_difference_as_percent_of_the_mean_size": 10.9, "mean_absolute_difference_in_changes_between_members_as_percent_of_their_mean_size": 13.4}, "LDA against r²SCAN+rVV10": {"on_each_member's_sign": {"agree": 3, "disagree": 0}, "on_each_pair's_order": {"agree": 3, "disagree": 0}, "mean_difference": -1.33, "mean_absolute_difference_as_percent_of_the_mean_size": 26.2, "mean_absolute_difference_in_changes_between_members_as_percent_of_their_mean_size": 32.7}}}, {"quantity": "1000 over the mean static permittivity", "methods_and_checks": ["DFT in VASP at 0 K, in small ordered cells, from structures that the learned potential PET-MAD proposed. Each functional has its own relaxations. A ferroelectric cell's permittivity is that of one frozen domain. So a dopant or strain that makes it more polar can lower it here, and yet raise it at room temperature, by bringing the Curie point nearer. No such permittivity has a check against measurements. Of the checks against measurements that bear on such cells, r²SCAN+rVV10 passed 2 and missed 3, as the members' records say. Undoped SrTiO₃ is slightly ferroelectric here in r²SCAN+rVV10 and PBEsol, but not in the LDA, so a change that undoes this can raise its permittivity. The real crystal isn't polar even when cold, because of its ions' quantum motion, which is left out here."], "members": [{"member": "(001)", "note": "By formal charges, its ions' shifts give a polarisation in µC/cm² of 20.6 in r²SCAN+rVV10, 21 in PBEsol and 17 in the LDA. Its own record lists a doubt.", "r²SCAN+rVV10": 16.8, "PBEsol": 15.1, "LDA": 16.4}, {"member": "(110)", "note": "By formal charges, its ions' shifts give a polarisation in µC/cm² of 5 in r²SCAN+rVV10, 8.1 in PBEsol and 0 in the LDA. Its own record lists a doubt.", "r²SCAN+rVV10": 3.2, "PBEsol": 4.8, "LDA": 2.8}, {"member": "(111)", "note": "Its own record lists a doubt.", "r²SCAN+rVV10": 5.1, "PBEsol": 3.5, "LDA": 6.7}], "agreement": {"margin": 0.4, "all methods": {"on_each_member's_sign": {"agree": 3, "disagree": 0}, "on_each_pair's_order": {"agree": 2, "disagree": 1}}, "PBEsol against r²SCAN+rVV10": {"on_each_member's_sign": {"agree": 3, "disagree": 0}, "on_each_pair's_order": {"agree": 2, "disagree": 1}, "mean_difference": -0.567, "mean_absolute_difference_as_percent_of_the_mean_size": 19.5, "mean_absolute_difference_in_changes_between_members_as_percent_of_their_mean_size": 24.3}, "LDA against r²SCAN+rVV10": {"on_each_member's_sign": {"agree": 3, "disagree": 0}, "on_each_pair's_order": {"agree": 3, "disagree": 0}, "mean_difference": 0.267, "mean_absolute_difference_as_percent_of_the_mean_size": 9.6, "mean_absolute_difference_in_changes_between_members_as_percent_of_their_mean_size": 14.7}}}, {"quantity": "the permittivity between fields of ±1 MV/cm normal to the film", "methods_and_checks": ["DFT in VASP at 0 K, in small ordered cells, from structures that the learned potential PET-MAD proposed. Each functional has its own relaxations. Of the checks against measurements that bear on such cells, r²SCAN+rVV10 passed none and missed 1, as the members' records say."], "members": [{"member": "(001)", "note": "Its own record lists a doubt.", "r²SCAN+rVV10": 37.4, "PBEsol": 36.8, "LDA": 50.6}, {"member": "(110)", "note": "The field switches it in r²SCAN+rVV10 and PBEsol. Its own record lists a doubt.", "r²SCAN+rVV10": 253.0, "PBEsol": 274.0, "LDA": 209.0}, {"member": "(111)", "note": "Its own record lists a doubt.", "r²SCAN+rVV10": 203.0, "PBEsol": 227.0, "LDA": 157.0}], "agreement": {"margin": 6.3, "all methods": {"on_each_member's_sign": {"agree": 3, "disagree": 0}, "on_each_pair's_order": {"agree": 3, "disagree": 0}}, "PBEsol against r²SCAN+rVV10": {"on_each_member's_sign": {"agree": 3, "disagree": 0}, "on_each_pair's_order": {"agree": 3, "disagree": 0}, "mean_difference": 14.8, "mean_absolute_difference_as_percent_of_the_mean_size": 9.2, "mean_absolute_difference_in_changes_between_members_as_percent_of_their_mean_size": 11.4}, "LDA against r²SCAN+rVV10": {"on_each_member's_sign": {"agree": 3, "disagree": 0}, "on_each_pair's_order": {"agree": 3, "disagree": 0}, "mean_difference": -25.6, "mean_absolute_difference_as_percent_of_the_mean_size": 20.9, "mean_absolute_difference_in_changes_between_members_as_percent_of_their_mean_size": 27.5}}}, {"quantity": "the gap, in eV", "methods_and_checks": ["DFT in VASP at 0 K, in small ordered cells, from structures that the learned potential PET-MAD proposed. Each functional has its own relaxations, but for the hybrids and any G₀W₀, which are on the r²SCAN+rVV10 structures. Of the checks against measurements that bear on such cells, HSE06 passed 1 and missed none, as the members' records say."], "members": [{"member": "(001)", "note": "Its own record lists a doubt.", "r²SCAN+rVV10": 2.67, "PBEsol": 2.29, "LDA": 2.33, "HSE06": 3.83, "dielectric-dependent hybrid": 3.81}, {"member": "(110)", "note": "Its own record lists a doubt.", "r²SCAN+rVV10": 2.41, "PBEsol": 2.06, "LDA": 2.03, "HSE06": 3.52, "dielectric-dependent hybrid": 3.43}, {"member": "(111)", "note": "Its own record lists a doubt.", "r²SCAN+rVV10": 2.36, "PBEsol": 1.98, "LDA": 1.98, "HSE06": 3.47, "dielectric-dependent hybrid": 3.38}], "agreement": {"margin": 0.02, "all methods": {"on_each_member's_sign": {"agree": 3, "disagree": 0}, "on_each_pair's_order": {"agree": 3, "disagree": 0}}, "PBEsol against r²SCAN+rVV10": {"on_each_member's_sign": {"agree": 3, "disagree": 0}, "on_each_pair's_order": {"agree": 3, "disagree": 0}, "mean_difference": -0.37, "mean_absolute_difference_as_percent_of_the_mean_size": 14.9, "mean_absolute_difference_in_changes_between_members_as_percent_of_their_mean_size": 9.7}, "LDA against r²SCAN+rVV10": {"on_each_member's_sign": {"agree": 3, "disagree": 0}, "on_each_pair's_order": {"agree": 3, "disagree": 0}, "mean_difference": -0.367, "mean_absolute_difference_as_percent_of_the_mean_size": 14.8, "mean_absolute_difference_in_changes_between_members_as_percent_of_their_mean_size": 12.9}, "HSE06 against r²SCAN+rVV10": {"on_each_member's_sign": {"agree": 3, "disagree": 0}, "on_each_pair's_order": {"agree": 3, "disagree": 0}, "mean_difference": 1.13, "mean_absolute_difference_as_percent_of_the_mean_size": 45.4, "mean_absolute_difference_in_changes_between_members_as_percent_of_their_mean_size": 16.1}, "dielectric-dependent hybrid against r²SCAN+rVV10": {"on_each_member's_sign": {"agree": 3, "disagree": 0}, "on_each_pair's_order": {"agree": 3, "disagree": 0}, "mean_difference": 1.06, "mean_absolute_difference_as_percent_of_the_mean_size": 42.7, "mean_absolute_difference_in_changes_between_members_as_percent_of_their_mean_size": 38.7}}}]}